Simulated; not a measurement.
{"formula": "C6H2O2F4", "space_group": "P2_1/c", "property": "band gap under pressure", "method": {"name": "r²SCAN+rVV10, from cells of slightly less and more volume with the shape and atoms relaxed, at 0 K", "program": "dft", "known_error": "In our tests of r²SCAN on nine mostly stiff crystals without moments, the gap's dE/d ln V was on average 1.0 eV from the measured one and its dE/dP 7 meV per GPa, though a soft crystal's error per GPa can be many times that."}, "notes": ["Its molecules, chains or layers are only weakly bound to one another, so the modulus, and any slope per GPa, is rough.", "The remaining notes are on the crystal's structure and ground state.", "In a crystal of molecules, the gap in r²SCAN+rVV10 was typically 35 to 45% narrower than by G₀W₀ in our tests."], "caution": "Some of these results are doubtful; see the notes after them.", "structure": {"cell": {"a": 6.48, "b": 4.697, "c": 9.803, "beta": 108.09}, "sites": [["C", "4e", 0.0655, 0.1992, 0.1062], ["C", "4e", 0.1479, 0.695, 0.4814], ["C", "4e", 0.2182, 0.005, 0.0904], ["H", "4e", 0.4658, 0.1795, 0.2306], ["O", "4e", 0.4269, 0, 0.1768], ["F", "4e", 0.1275, 0.1076, 0.7117], ["F", "4e", 0.2887, 0.6141, 0.9607]], "relaxed_in": "r²SCAN+rVV10", "starting_structure": "a measured one from the Crystallography Open Database"}, "values": {"gap_slope_with_pressure_meV_per_GPa": -23.2, "gap_slope_with_log_volume_eV": 0.35, "least_direct_gap_slope_with_log_volume_eV": 0.01, "hydrostatic_bulk_modulus_GPa": 15.3}, "ground_state": {"method": "r²SCAN+rVV10", "program": "dft", "energy_above_hull_meV_per_atom": 317, "band_gap_eV": 3.22, "magnetic_order": "none"}, "notes_on_the_results": {"notes": ["With 2% less and more volume (steps of 0.02 in ln V), and the shape and atoms relaxed, the pressure changes by +0.33 and −0.28 GPa, which is a bulk modulus of 15.3 GPa. Each 1% of volume changes a by 0.54%, b by 0.28% and c by 0.43%, and the angles too.", "The r²SCAN+rVV10 gap changes by −8 meV when squeezed and by +7 meV when stretched, so dE/d ln V is 0.35 eV and dE/dP is −23.2 meV per GPa.", "The least direct gap changes by 0 meV when squeezed and by 0 meV when stretched, so its dE/d ln V is 0.01 eV and its dE/dP is −0.4 meV per GPa.", "A slope of under 1 eV in the volume is within the method's error, so even its sign is unsure.", "The remaining notes are on the crystal's structure and ground state.", "Its volume ends 8% smaller than in the measured structure from which it began. The calculation leaves out thermal and zero-point expansion."]}, "run_times": {"this_property": ["r²SCAN+rVV10 relaxation in a fixed cell, 9 runs (28 atoms, 140 k-points): from 8 s (1 step) to 60 s (7 steps) on 16 vCPUs, summing to 3.7 min.", "r²SCAN+rVV10 single point with band energies, 3 runs (28 atoms, 36 k-points, bands at 61 k-points): 6 to 21 s each on 16 vCPUs, summing to 33 s.", "Together these used 68 vCPU-minutes."]}}